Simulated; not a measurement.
{"formula": "La3Pt4Al7", "space_group": "C2/m", "property": "electric field gradients and quadrupole couplings", "method": {"name": "r²SCAN", "program": "dft", "known_error": "These runs use's own PAW data, which differ from the ground state's."}, "notes": ["The gradients are for atoms at rest. Vzz is the tensor's principal value of largest size. A coupling is the size of eQVzz/h, for the isotope's tabulated quadrupole moment Q (Stone, IAEA, INDC(NDS)-0833, 2021). A site's number counts its element's sites in the structure's order.", "Spin–orbit coupling is left out, which can move the gradients at and beside Pt. In our tests it moved some heavy elements' by next to nothing, and Bi's in Bi₂Se₃ by over half."], "structure": {"cell": {"a": 15.973, "b": 4.346, "c": 9.635, "beta": 124.55}, "sites": [["La", "2a", 0, 0, 0], ["La", "4i", 0.3086, 0, 0.3043], ["Pt", "4i", 0.118, 0, 0.8465], ["Pt", "4i", 0.3415, 0, 0.7157], ["Al", "2c", 0, 0, 0.5], ["Al", "4i", 0.1565, 0, 0.426], ["Al", "4i", 0.3198, 0, 0.9761], ["Al", "4i", 0.4957, 0, 0.7066]], "relaxed_in": "r²SCAN", "starting_structure": "a calculated one from the Alexandria database"}, "values": {"sites": {"La1": {"Vzz_1e21_V_per_m2": -8.45, "asymmetry": 0.12, "isotope": "139La", "quadrupole_coupling_size_MHz": 42.1, "highest_NQR_line_MHz": 9.0}, "La2": {"Vzz_1e21_V_per_m2": 9.95, "asymmetry": 0.68, "isotope": "139La", "quadrupole_coupling_size_MHz": 49.6, "highest_NQR_line_MHz": 10.1}, "Pt1": {"Vzz_1e21_V_per_m2": 25.4, "asymmetry": 0.72, "Vzz_axis": "at 79° to its shortest bond (to Al)"}, "Pt2": {"Vzz_1e21_V_per_m2": 13.4, "asymmetry": 0.78, "Vzz_axis": "towards a neighbouring Al"}, "Al1": {"Vzz_1e21_V_per_m2": -1.67, "asymmetry": 0.21, "isotope": "27Al", "quadrupole_coupling_size_MHz": 5.91, "highest_NQR_line_MHz": 1.76}, "Al2": {"Vzz_1e21_V_per_m2": 2.96, "asymmetry": 0.24, "isotope": "27Al", "quadrupole_coupling_size_MHz": 10.5, "highest_NQR_line_MHz": 3.11}, "Al3": {"Vzz_1e21_V_per_m2": 1.78, "asymmetry": 0.02, "isotope": "27Al", "quadrupole_coupling_size_MHz": 6.29, "highest_NQR_line_MHz": 1.89}, "Al4": {"Vzz_1e21_V_per_m2": -2.2, "asymmetry": 0.55, "isotope": "27Al", "quadrupole_coupling_size_MHz": 7.79, "highest_NQR_line_MHz": 2.22}}}, "ground_state": {"method": "r²SCAN", "program": "dft", "energy_above_hull_meV_per_atom": 50, "magnetic_order": "none"}, "notes_on_the_results": {"notes": ["By Löwdin's projections in the DFT code, Pt1's d orbitals hold 9.00 electrons, and dxy + dx²−y² − (dxz + dyz)/2 − dz² is −0.02, with z along the axis of Vzz; Pt2's d orbitals hold 8.99 electrons, and dxy + dx²−y² − (dxz + dyz)/2 − dz² is −0.03, with z along the axis of Vzz. These counts move charge from anions to cations, so they compare only between sites with like neighbours, and to about 0.03 electron. A positive imbalance makes Vzz more positive, but uneven p orbitals, which aren't counted, often outweigh it.", "The gradient at Pt1 and Pt2 is what is left of large parts that cancel.", "At La1, La2, Al1, Al2, Al3 and Al4, a coarser mesh of k-points may change the gradient by up to a quarter, or by 0.04 × 10²¹ V/m² where it is small.", "We haven't compared a gradient at Pt1 and Pt2 with measurement, so the known error doesn't cover it."]}, "run_times": {"this_property": ["r²SCAN single point with electric field gradients (14 atoms, 675 k-points): 3.0 min on 4 vCPUs (Intel Xeon).", "r²SCAN single point with electric field gradients on a coarser k-mesh as a check (14 atoms, 375 k-points): 49 s on 4 vCPUs (Intel Xeon).", "r²SCAN single point (14 atoms, 375 k-points): 18 s on 16 vCPUs (AMD EPYC).", "Together these used 20 vCPU-minutes."]}}